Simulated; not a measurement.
{"formula": "NiCoGeO4", "space_group": "Imma", "property": "lattice thermal conductivity", "of": {"temperature_K": 600}, "method": {"name": "the phonons' Boltzmann equation with three-phonon, four-phonon and isotope scattering but none by spins, and wave-like tunnelling between branches, on forces from r²SCAN+U", "program": "The DFT code, phono3py 4.13 and FourPhonon 1.3, with our own scripts for the force constants", "known_error": "In our test of r²SCAN near 300 K on 44 crystals that are bonded in three dimensions, it lay typically 13% above single crystals' measured values and 50% above polycrystals', and one in ten was off by a factor of 2. None of those was a metal or a magnet, or held hydrogen."}, "notes": ["The conductivity is a mean over directions, for the perfect lattice as it is at 0 K, whether or not that survives to this temperature.", "The force constants were fitted to the forces in 50 randomly displaced supercells, with Born charges found by perturbation theory with PBEsol+U, on the crystal as relaxed in that, with a U of 3.32 eV on Co and 6.2 eV on Ni.", "The strongest bonds set the cubic forces' share, which says little of a loosely held atom.", "The carriers' medians are weighted by the heat that each mode carries, and that of the free path needn't be the product of the other two. These medians follow whichever modes still carry the heat, so more scattering can raise them.", "Branches are counted from the lowest at each wavevector.", "The phonons' mesh has 630 wavevectors, and a listed mode's share of the heat is that of all its equivalent wavevectors together. The modes nearest Γ also stand for the longer waves that the mesh misses, so their shares, and those of the lowest frequencies, depend on the mesh.", "Tunnelling between branches is in the conductivity, and is left out of the shares of the heat and of the medians.", "The crystal is taken as perfectly ordered, and any mixing of its elements on one kind of site, as in a solid solution, would usually lower the conductivity, and greatly if their masses differ widely.", "An element's sites are numbered in the order in which the structure lists them.", "The heat capacity and the diffusivity too are the vibrations' alone.", "Wavevectors q are in the reciprocal axes of the conventional cell.", "The remaining notes are on the crystal's structure and ground state.", "In our tests on oxides, the gap in r²SCAN with a U missed measured ones by 0.5 eV on average, and was about as often too wide as too narrow.", "r²SCAN+U can choose the wrong magnetic order, or give one to a crystal that really has none."], "caution": "Some of these results are doubtful; see the notes after them.", "structure": {"cell": {"a": 5.845, "b": 5.883, "c": 8.277}, "sites": [["Ni", "4a", 0, 0, 0], ["Co", "4c", 0.25, 0.25, 0.25], ["Ge", "4e", 0, 0.25, 0.6263], ["O", "8h", 0, 0.0034, 0.7503], ["O", "8i", 0.2505, 0.25, 0.9978]], "relaxed_in": "r²SCAN+U (U = 2.4 eV on Ni and 2.3 eV on Co)", "starting_structure": "a calculated one from the Alexandria database"}, "values": {"conductivity_W_per_m_K": 13, "conductivity_by_axis_W_per_m_K": {"a": 13, "b": 13, "c": 13}, "isotopically_pure_conductivity_W_per_m_K": 13, "conductivity_in_100_nm_grains_W_per_m_K": 7.9, "conductivity_by_axis_within_one_100_nm_grain_W_per_m_K": {"a": 7.6, "b": 8.3, "c": 7.9}, "frequency_below_which_heat_is_carried_in_100_nm_grains_cm-1": {"50%": 113, "90%": 232}, "percent_of_heat_by_the_lowest_three_branches_in_100_nm_grains": 71, "lattice_thermal_diffusivity_mm2_per_s": 3.4, "isochoric_heat_capacity_MJ_per_m3_K": 3.76, "heat_carriers": {"median_free_path_nm": 52, "median_speed_km_per_s": 3.7, "median_lifetime_ps": 12, "percent_of_heat_capacity_that_carries_half_the_heat": 0.63}, "frequency_below_which_heat_is_carried_cm-1": {"50%": 84, "90%": 186}, "percent_of_heat_by_frequency_cm-1": {"0 to 50": 24, "50 to 100": 38, "100 to 150": 22, "150 to 200": 8, "200 to 250": 4, "250 to 300": 2, "over 300": 3}, "percent_of_heat_by_branch": {"1": 22, "2": 33, "3": 27, "4": 2, "5": 1, "6": 2, "7 to 42": 13}, "modes_that_carry_the_most_heat": [{"branch": 3, "at": "q = (1/9, 0, 0)", "equivalent_wavevectors": 2, "frequency_cm-1": 46, "speed_km_per_s": 7.2, "lifetime_ps": 57, "percent_of_heat": 3.2}, {"branch": 3, "at": "q = (0, 1/7, 0)", "equivalent_wavevectors": 2, "frequency_cm-1": 58, "speed_km_per_s": 7.1, "lifetime_ps": 40, "percent_of_heat": 3.1}, {"branch": 2, "at": "q = (1/9, 1/7, 1/5)", "equivalent_wavevectors": 8, "frequency_cm-1": 51, "speed_km_per_s": 3.9, "lifetime_ps": 38, "percent_of_heat": 2.5}, {"branch": 3, "at": "q = (1/9, 0, 1/5)", "equivalent_wavevectors": 4, "frequency_cm-1": 74, "speed_km_per_s": 7.1, "lifetime_ps": 21, "percent_of_heat": 2.5}, {"branch": 1, "at": "q = (1/9, 1/7, 0)", "equivalent_wavevectors": 4, "frequency_cm-1": 40, "speed_km_per_s": 3.8, "lifetime_ps": 69, "percent_of_heat": 2.4}, {"branch": 2, "at": "q = (0, 1/7, 0)", "equivalent_wavevectors": 2, "frequency_cm-1": 31, "speed_km_per_s": 3.9, "lifetime_ps": 100, "percent_of_heat": 2.4}, {"branch": 3, "at": "q = (0, 1/7, 1/5)", "equivalent_wavevectors": 4, "frequency_cm-1": 84, "speed_km_per_s": 7.1, "lifetime_ps": 18, "percent_of_heat": 2.3}, {"branch": 2, "at": "q = (1/9, 0, 0)", "equivalent_wavevectors": 2, "frequency_cm-1": 25, "speed_km_per_s": 3.9, "lifetime_ps": 140, "percent_of_heat": 2.3}], "heat_capacity_weighted_anharmonic_linewidth_percent_of_frequency": 2.8, "cubic_forces_at_classical_thermal_displacements_percent_of_harmonic": 23, "four_phonon_percent_of_heat_carrying_phonons_scattering": 8, "tunnelling_percent_of_conductivity": 6}, "ground_state": {"method": "r²SCAN+U", "program": "dft", "energy_above_hull_meV_per_atom": 19, "magnetic_order": "antiferromagnetic"}, "notes_on_the_results": {"notes": ["Those differ slightly, which adds to the error of any difference between the runs, and can by itself fail a check.", "The forces are those of the antiferromagnetic state that was calculated, at 0 K. Its spins or orbitals then have less symmetry than the crystal, so the fit averages the force constants over their domains, and misses the harmonic forces by 2.9%. Heat that the spins carry is left out, and so is their scattering of phonons. That scattering would lower the lattice's part, above all where the spins are disordered. In our test at 300 K, MnF₂, MnO and MnTe, and NiO and Fe₂O₃ with a U, came out at 0.7 to 1.4 times their measured conductivities, but Cr₂O₃ at 3.4 times.", "The conductivity would be 8% higher without four-phonon scattering, and unchanged in the relaxation-time approximation.", "Our own correction for the longest sound waves, which phono3py's mesh samples poorly, gives 14% of the conductivity.", "The grains' walls are taken to scatter every phonon. The conductivity in grains includes 0.74 W/(m K) of tunnelling, which was calculated again with the walls' scattering added to the modes' widths. The values by axis within one grain include tunnelling.", "Tunnelling isn't calculated again for the mean values without four-phonon scattering and with one isotope of each element, but is held at 0.74 W/(m K).", "By the fitted force constants, the lowest optical mode at Γ is 154 cm⁻¹, with 73% of its kinetic energy on Co and 19% on Ni; and the lowest mode of the waves that double the cell, at q = (1/2, 0, 1/2), is 114 cm⁻¹, moving the atoms mostly along b, with 35% of its kinetic energy on Ni, 27% on Co, 21% on O (11% on O2 and 10% on O1) and 17% on Ge. A mode can be low because its atoms are heavy, so these shares needn't show which atom is held most loosely.", "A separate calculation of its harmonic spectrum, by frozen waves, found no imaginary mode at its own wavevectors.", "The remaining notes are on the crystal's structure and ground state.", "The crystal lies 19 meV per atom above another structure of this formula, one built by analogy with a form of ZnNiGeO₄, in space group P4_122."]}, "run_times": {"this_property": ["Drawing of randomly displaced supercells: 2 s on 4 vCPUs (AMD EPYC).", "r²SCAN+U single point, 50 runs (spin-polarised): from 31 s (84 atoms, 4 k-points) to 48 min (140 atoms, 2×2×2 k-mesh) on 16 vCPUs, summing to 3.8 h.", "r²SCAN+U single point, with its SCF unconverged, 3 runs (spin-polarised): from 9.7 min (112 atoms, 4 k-points) to 30 min (140 atoms, 3 k-points) on 16 vCPUs, summing to 50 min.", "r²SCAN+U single point, 3 runs (spin-polarised): from 38 min (140 atoms, 2 k-points) to 58 min (112 atoms, 4 k-points) on 32 vCPUs (Intel Xeon), summing to 2.2 h.", "r²SCAN+U single point (84 atoms, 4 k-points, spin-polarised): 36 min on 16 vCPUs (Intel Xeon).", "PBEsol+U single point, 2 runs (28 atoms, 36 k-points, spin-polarised): 62 s to 1.9 min each on 4 vCPUs (Intel Xeon).", "PBEsol+U search for the lowest filling of the orbitals (28 atoms, 8 k-points, spin-polarised, light settings): 2.6 min on 4 vCPUs (Intel Xeon).", "PBEsol+U relaxation, 2 runs (28 atoms, spin-polarised): 25 s (150 k-points, 2 steps) and 37 s (36 k-points, 7 steps) on 16 vCPUs.", "PBEsol+U single point with band energies, 2 runs (28 atoms, 150 k-points, spin-polarised): 13 s (bands at 5 k-points) and 79 s (bands at 96 k-points) on 16 vCPUs.", "PBEsol+U DFPT permittivity and Born charges with their ground state (28 atoms, 60 k-points, 144-point k-mesh for the field's response in a reduced basis, spin-polarised): 8.3 min on 16 vCPUs (AMD EPYC).", "phono3py and FourPhonon, phonon Boltzmann transport with three-phonon scattering and randomly sampled four-phonon processes, after a fit of force constants to given forces (14 atoms, 630 three-phonon q-points): 4.2 min on 16 vCPUs (AMD EPYC).", "Together these used 159 vCPU-hours."]}}